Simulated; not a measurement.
{"formula": "Ga2Se3", "space_group": "Cc", "property": "relaxed structure and ground state", "method": {"name": "r²SCAN", "program": "VASP 6.6.1", "in_general": "The crystal is relaxed with density functional theory in VASP, a plane-wave PAW code, using r²SCAN, a meta-GGA functional, with spin. DFT starts from a learned potential's guess (PET-MAD or PET-OMat) where that lies near the starting structure, and from the starting structure too where the guess goes far. A few collinear magnetic orders are tried wherever a moment survives, and the relaxation keeps the starting symmetry unless such an order lowers it. All this is at 0 K, for perfectly ordered crystals, without zero-point energy, spin–orbit coupling, a Hubbard U or long-range dispersion forces. VASP gives the energies, forces and stresses, and our own optimiser moves the atoms and the cell, with the stress corrected for the finite cutoff."}, "structure": {"cell": {"a": 6.727, "b": 11.823, "c": 6.692, "beta": 108.58}, "sites": [["Ga", "4a", 0, 0.0849, 0], ["Ga", "4a", 0.0321, 0.2517, 0.5037], ["Se", "4a", 0.1341, 0.4151, 0.3628], ["Se", "4a", 0.1451, 0.2565, 0.8902], ["Se", "4a", 0.162, 0.0785, 0.385]], "relaxed_in": "r²SCAN", "starting_structure": "a measured one from the Crystallography Open Database", "before_relaxation": {"space_group": "Cc", "cell": {"a": 6.66, "b": 11.65, "c": 6.66, "beta": 108.12}, "sites": [["Ga", "4a", 0, 0.0798, 0], ["Ga", "4a", 0.0301, 0.2568, 0.5033], ["Se", "4a", 0.1312, 0.4207, 0.3632], ["Se", "4a", 0.1411, 0.2572, 0.8927], ["Se", "4a", 0.1678, 0.0818, 0.3884]]}}, "values": {"volume_Å3_per_atom": 25.22, "density_g_per_cm3": 4.96, "formation_energy_eV_per_atom": -0.699, "cohesive_energy_eV_per_atom": 3.35, "band_gap_eV": 1.59, "least_direct_gap_eV": 1.59, "magnetic_order": "none"}, "measured": ["Measured at an unlisted temperature: a = 6.660 Å, b = 11.650 Å, c = 6.660 Å and β = 108.12° (Acta Crystallographica C 39, 968, 1983; COD 2020137). The relaxed volume is 2.7% larger. In the measured cell, the relaxed fractional coordinates put every atom within 0.07 Å of its measured place."], "notes_on_the_results": {"notes": ["Relaxed Ga₂Se₃: space group Cc, 10 atoms in the primitive cell, 25.22 Å³ per atom, 4.96 g/cm³", "Neighbours: Ga1 has 4 Se (1 at 2.34 and 3 at 2.46 Å) [GaSe₄ tetrahedron, angles 102 to 118°]. Ga2 has 4 Se at 2.35 to 2.47 Å [GaSe₄ tetrahedron, angles 106 to 112°]. Se1 has 2 Ga at 2.34 and 2.35 Å (104° apart). Se2 has 3 Ga (1 at 2.45, 1 at 2.46 and 1 at 2.47 Å). Se3 has 3 Ga at 2.46 Å. The shortest Ga–Ga distance is 3.70 Å.", "Formation energy: −0.699 eV per atom, from α-Ga (space group Cmce) and trigonal Se (space group P3_121).", "Magnetism: no moments survive from a start with parallel spins.", "Band gap (r²SCAN): 1.59 eV, direct, at Γ."]}, "run_times": {"this_calculation": ["VASP, r²SCAN single point (10 atoms, 3×3×3 k-mesh, spin-polarised, light settings): 3.5 min on 4 vCPUs (Intel Xeon).", "VASP, r²SCAN single point (10 atoms, 100 k-points): 1.8 min on 16 vCPUs (Intel Xeon).", "The learned potential PET-OMat, finite-difference Hessian to precondition DFT's relaxation (10 atoms): 8 s on 4 vCPUs (AMD EPYC).", "VASP, r²SCAN relaxation (10 atoms, 3×3×3 k-mesh, 3 steps): 1.7 min on 16 vCPUs (Intel Xeon).", "VASP, r²SCAN single point with band energies (10 atoms, 36 k-points, bands at 73 k-points): 2.0 min on 16 vCPUs (Intel Xeon).", "Together these used 1.7 vCPU-hours."]}}